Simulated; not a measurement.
{"formula": "BaPbCd2F8", "space_group": "I-4m2", "property": "spin–orbit splittings at the band edges", "method": {"name": "r²SCAN with spin–orbit coupling", "program": "dft", "known_error": "In our tests on 11 semiconductors with no atom heavier than tellurium, r²SCAN's split-off energies were typically 5% under the measured ones (in Carrier and Wei, arXiv:cond-mat/0403409), while its gaps are usually too narrow, and its spin splittings have had only one test against measurement (Sakano et al., arXiv:1205.3005)."}, "notes": ["The bands, and so the gap, were made self-consistent with spin–orbit coupling, with no atom moved.", "Coordinates of k are in the reciprocal axes of the conventional cell.", "The remaining notes are on the crystal's structure and ground state.", "Without spin–orbit coupling, the gap in r²SCAN of a halide of Tl or Pb is typically about 10% too narrow."], "values": {"r²SCAN_gap_without_the_coupling_eV": 4.28, "r²SCAN_gap_with_the_coupling_eV": 4.27, "valence_top_at": "zone-boundary point k = (0.5, 0.5, 0.5)", "conduction_bottom_at": "Γ", "valence_spin_splitting_meV": 1, "conduction_spin_splitting_meV": 0, "conduction_spin_splitting_coefficient_α_eV_Å": "under 0.05"}, "structure": {"cell": {"a": 5.772, "c": 11.221}, "sites": [["Ba", "2a", 0, 0, 0], ["Pb", "2c", 0, 0.5, 0.25], ["Cd", "2b", 0, 0, 0.5], ["Cd", "2d", 0, 0.5, 0.75], ["F", "16j", 0.2228, 0.2437, 0.6278]], "relaxed_in": "r²SCAN", "starting_structure": "a calculated one from the Alexandria database"}, "ground_state": {"method": "r²SCAN", "program": "dft", "energy_above_hull_meV_per_atom": 45, "magnetic_order": "none"}, "notes_on_the_results": {"notes": ["Without the coupling, neither edge is a threefold level that lies clear of the other bands, so no split-off energy is given.", "Spins at the valence edge: the band's two branches lie within 1 meV of each other. The edge is a valley away from the k-points at which time reversal makes them meet, so it has no linear coefficient.", "Spins at the conduction edge: the band's two branches lie within 1 meV of each other. Near Γ they have no splitting that is linear in k, or one with a coefficient under 0.05 eV Å."]}, "run_times": {"this_property": ["r²SCAN+SOC single point with band energies (12 atoms, 75 k-points, with a search for the band edges over many further k-points): 50 s on 16 vCPUs (Intel Xeon)."]}}